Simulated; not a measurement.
{"formula": "MnSi", "space_group": "P2_13", "property": "vacancy", "of": {"defect": "Si vacancy", "charge": 0}, "method": {"name": "r²SCAN supercell, relaxed in a fixed cell", "program": "dft", "known_error": "In 25 pure metals the vacancy's energy was 0.3 eV from the measured one on average and up to 1.1 eV off; no alloy or metallic compound was checked, and of magnetic compounds only two oxides, whose O vacancies were 0.3 and 0.9 eV too high."}, "notes": ["It is in a ferromagnetic supercell of 72 atoms that repeats every 10.2 Å.", "In the compound the chemical potential of Si is at most its element's, and wherever it is lower, the vacancy costs less by as much.", "The remaining notes are on the crystal's structure and ground state.", "r²SCAN can give a metal moments that are too large, or that the real one lacks, and can choose the wrong order."], "values": {"formation_energy_with_its_atom_put_in_its_element_eV": 2.1, "the_same_with_no_atom_moved_eV": 2.22, "element_as": "Si (space group Fd-3m)", "change_of_net_moment_muB": 3.6}, "structure": {"cell": {"a": 4.556}, "sites": [["Mn", "4a", 0.1109, 0.1109, 0.1109], ["Si", "4a", 0.4047, 0.4047, 0.4047]], "relaxed_in": "r²SCAN", "starting_structure": "a measured one from the Crystallography Open Database"}, "ground_state": {"method": "r²SCAN", "program": "dft", "energy_above_hull_meV_per_atom": 0, "magnetic_order": "ferromagnetic"}, "notes_on_the_results": {"notes": ["Relaxing moves the nearest atoms: 7 Mn by 0.01 Å inwards on average.", "A learned potential (PET-OMat) gave DFT its first guess, and found no other low minimum by pushing the atoms around this vacancy."]}, "run_times": {"this_property": ["The learned potential PET-OMat, relaxations of a supercell with a vacancy (71 atoms, 1 defect position): 26 s on 16 vCPUs (AMD EPYC).", "r²SCAN relaxation in a fixed cell, 2 runs (3×3×3 k-mesh, spin-polarised, 4 steps): 14 min (72 atoms) and 17 min (71 atoms) on 16 vCPUs (AMD EPYC).", "r²SCAN single point (8 atoms, 1,458 k-points, spin-polarised): 32 s on 4 vCPUs (AMD EPYC).", "r²SCAN single point, 2 runs (spin-polarised): 19 s (8 atoms, 243 k-points) and 4.9 min (71 atoms, 3×3×3 k-mesh) on 16 vCPUs (AMD EPYC).", "r²SCAN single point (71 atoms, 162 k-points, spin-polarised): 22 min on 32 vCPUs (AMD EPYC).", "Together these used 21 vCPU-hours.", "Its runs, timed or not, include those on the perfect crystal, but not any shared ones behind its element's energy."]}}